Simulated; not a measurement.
{"formula": "Cs2SnI4", "space_group": "I4/mmm", "property": "band gap", "method": {"name": "HSE06, without phonons or spin–orbit coupling, but for the values that name the coupling", "program": "dft", "known_error": "In our tests on 31 oxides and halides of Zn, Cd, Ga, In, Ge, Sn or Sb, HSE06's gap was nearly always narrower than the measured one, by 0.55 eV on average."}, "notes": ["The change that spin–orbit coupling makes to the gap is from HSE06 made self-consistent with it.", "If this is a halide perovskite, its gap with the coupling is far too narrow: in our tests by 0.5 eV with germanium, and in static cubic cells by 1.1 to 2.1 with tin and 1.5 with lead.", "Coordinates of k are in the reciprocal axes of the conventional cell."], "values": {"band_gap_eV": 1.17, "gap_type": "direct", "valence_top_at": "zone-boundary point k = (0.5, 0.5, 0)", "conduction_bottom_at": "zone-boundary point k = (0.5, 0.5, 0)", "least_direct_gap_eV": 1.17, "band_gap_with_spin_orbit_eV": 0.94, "least_direct_gap_with_spin_orbit_eV": 0.94}, "structure": {"cell": {"a": 6.101, "c": 19.106}, "sites": [["Cs", "4e", 0, 0, 0.3621], ["Sn", "2a", 0, 0, 0], ["I", "4c", 0, 0.5, 0], ["I", "4e", 0, 0, 0.1651]], "relaxed_in": "r²SCAN+rVV10", "starting_structure": "a calculated one from the Open Quantum Materials Database"}, "ground_state": {"method": "r²SCAN+rVV10", "program": "dft", "energy_above_hull_meV_per_atom": 32, "band_gap_eV": 0.94, "band_gap_with_spin_orbit_eV": 0.72, "magnetic_order": "none"}, "run_times": {"this_property": ["HSE06 single point with band energies, 2 runs (7 atoms): 7 s (9 k-points, bands at 1 k-point) and 29 s (75 k-points, bands at 3 k-points) on 16 vCPUs (Intel Xeon).", "HSE06+SOC single point with band energies (7 atoms, 9 k-points, bands at 1 k-point): 36 s on 16 vCPUs (Intel Xeon).", "Together these used 19 vCPU-minutes."]}}